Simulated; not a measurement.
{"formula": "Mg3CuIn", "space_group": "C2/m", "property": "optical response and colour of a metal", "method": {"name": "r²SCAN", "program": "dft", "known_error": "In our tests on 21 metals, its reflectance near 633 nm missed the measured one by 4 percentage points in the median, but by 19 to 28 in copper, TiN and AuAl₂, and in an earlier test by 38 in VN."}, "notes": ["The spectrum is that of independent particles, without local fields or spin–orbit coupling. The free electrons' damping isn't calculated, but taken as 0.1 eV. The transitions between bands are smeared by 0.1 eV, and their lifetimes, which would smooth peaks and dips, are left out.", "A reflectance is a flat surface's at normal incidence, and the colour is that of its mirror reflection in daylight. They and ε are means over polarisations. The film is free-standing and has that mean ε, and the sunlight is AM1.5G. The sphere is far smaller than the wavelength, and a value for a range is a mean over photon energy. The dip is the lowest clear local minimum from 390 to 750 nm, and its place is only rough.", "r²SCAN puts the filled d bands of Cu too high, so any transitions from them begin too low, in a true metal by some tenths of an eV.", "The lowest plasmon is taken as the first energy at which ε₁ rises through zero with an ε₂ under 2, or under 5 if that zero is sharp. The strongest peak of energy loss can lie far higher. Over 8 eV ε₁ often grazes zero, so the plasmon can be many eV wide, and another zero could have counted. Its energy hasn't been tested against measurement."], "structure": {"cell": {"a": 10.241, "b": 4.525, "c": 8.752, "beta": 92.52}, "sites": [["Mg", "4i", 0.0922, 0, 0.3608], ["Mg", "4i", 0.1285, 0, 0.902], ["Mg", "4i", 0.3884, 0, 0.3655], ["Cu", "4i", 0.246, 0, 0.6079], ["In", "4i", 0.4086, 0, 0.8634]], "relaxed_in": "r²SCAN", "starting_structure": "a calculated one from the Alexandria database"}, "values": {"unscreened_plasma_energy_of_free_electrons_eV": 6.16, "least_unscreened_plasma_energy_over_polarisations_eV": 5.25, "polarisation_of_plasmon_and_onset": "in the direction in which the crystal conducts best", "lowest_plasmon_eV": 11.46, "interband_onset_eV": null, "reflectance_percent": {"450 nm": 79, "550 nm": 76, "633 nm": 68, "650 nm": 67}, "permittivity_at_633_nm": {"ε1": -9.2, "ε2": 31}, "dip_in_reflectance": {"wavelength_nm": 720, "reflectance_percent": 63}, "interband_ε2": {"0.5 eV": 70, "0.75 eV": 47, "1 eV": 36, "1.25 eV": 29, "1.5 eV": 26, "2 eV": 31, "3 eV": 8.2, "5 eV": 2.1}, "plasmonic_quality_−ε1/ε2_at_633_nm": 0.3, "colour_CIELAB": {"L*": 89, "a*": -3, "b*": -3, "C*": 5}, "sunlight_absorbed_by_an_opaque_piece_percent": 26, "daylight_through_a_10_nm_film_percent": 13, "width_of_hyperbolic_range_eV": 0.0, "absorption_of_a_small_sphere_in_water_um2_per_um3": {"400 to 700 nm": 8.4, "700 to 1350 nm": 4.3}, "mean_interband_ε2_from_800_to_2500_nm": 39}, "ground_state": {"method": "r²SCAN", "program": "dft", "energy_above_hull_meV_per_atom": 52, "magnetic_order": "none"}, "notes_on_the_results": {"notes": ["The free electrons' plasma energy is 6.16 eV (7.1 at 28° from c, 6.0 along b and 5.3 at 25° from a). The plasmon is given for light polarised in the direction in which the crystal conducts best. With the transitions between bands, the lowest plasmon lies at 11.46 eV, where that polarisation's ε₁ rises through zero and ε₂, with the free electrons' part, is 0.27.", "Up to 8 eV, the mean ε₂ of the transitions between bands has a local peak of 31 at 2.0 eV. For light polarised in the direction in which the crystal conducts best, the ε₂ of the transitions between bands is already over 1 at 0.3 eV, the lowest energy that is looked at, so no onset is given. A clear window, in which it stays under 1 just above the plasmon, is looked for only where the plasmon lies under 5 eV.", "At 633 nm, by axis, ε is −28 + 21i at 36° from c, −6.3 + 46i at 33° from a and 6.6 + 27i along b. Depending on the polarisation, the reflectance runs from 55 to 81%, a contrast of 26 points.", "Between 0.5 and 5 eV, a small sphere of it in water absorbs with its most prominent peak at 1.64 eV, where its cross-section for each volume is 6.8 μm² per μm³ and ε is −2.7 + 16i for the polarisation that absorbs most. By 5 eV that cross-section has risen further, to 192. The sphere's plasmon needs ε₁ near −3.5 and a small ε₂.", "From 1.62 eV to 2.14 eV, ε₁ is negative for one polarisation and positive for another. But to count as hyperbolic it has to be larger in size than ε₂ in both, and no such range is 0.05 eV wide. Within that stretch it comes nearest at 1.88 eV, where ε is −29 + 23i at 37° from c and 6.1 + 22i along b."]}, "run_times": {"this_property": ["r²SCAN single point with independent-particle optics (10 atoms, 300 k-points, 123 bands, k·p interpolation between the k-points): 27 s on 16 vCPUs (AMD EPYC)."]}}